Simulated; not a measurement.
{"formula": "BaAg2SiTe2Se2", "space_group": "C2", "property": "spin–orbit splittings at the band edges", "method": {"name": "r²SCAN with spin–orbit coupling", "program": "dft", "known_error": "In our tests on 11 semiconductors with no atom heavier than tellurium, r²SCAN's split-off energies were typically 5% under the measured ones (in Carrier and Wei, arXiv:cond-mat/0403409), while its gaps are usually too narrow, and its spin splittings have had only one test against measurement (Sakano et al., arXiv:1205.3005)."}, "notes": ["The bands, and so the gap, were made self-consistent with spin–orbit coupling, with no atom moved.", "Coordinates of k are in the reciprocal axes of the conventional cell.", "The remaining notes are on the crystal's structure and ground state.", "r²SCAN+rVV10 puts Cu's and Ag's filled d levels too high, so such a compound's gap is typically 0.6 to 1.1 eV too narrow, and can close."], "caution": "Some of these results are doubtful; see the notes after them.", "structure": {"cell": {"a": 11.033, "b": 7.252, "c": 7.375, "beta": 129.48}, "sites": [["Ag", "4c", 0.1809, 0, 0.6712], ["Ba", "2a", 0, 0.0465, 0], ["Si", "2b", 0, 0.4889, 0.5], ["Te", "4c", 0.1448, 0.6968, 0.8532], ["Se", "4c", 0.1678, 0.3163, 0.4889]], "relaxed_in": "r²SCAN+rVV10", "starting_structure": "a calculated one from the Open Quantum Materials Database"}, "values": {"r²SCAN_gap_without_the_coupling_eV": 0.43, "r²SCAN_gap_with_the_coupling_eV": 0.45, "valence_top_at": "near k = (0.99, 0, 0.01)", "conduction_bottom_at": "near k = (1.01, 0, −0.02)", "valence_spin_splitting_meV": 1, "valence_spin_splitting_coefficient_α_eV_Å": 0.15, "conduction_spin_splitting_meV": 6, "conduction_spin_splitting_coefficient_α_eV_Å": 0.25}, "ground_state": {"method": "r²SCAN+rVV10", "program": "dft", "energy_above_hull_meV_per_atom": 47, "magnetic_order": "none"}, "notes_on_the_results": {"notes": ["r²SCAN's gap with the coupling, 0.45 eV, is well under HSE06's with spin–orbit coupling, 0.82, which can make the spin splittings many times too large.", "Without the coupling, neither edge is a threefold level that lies clear of the other bands, so no split-off energy is given.", "Spins at the valence edge: the band's two branches lie within 1 meV of each other. Near the zone-boundary point k = (1, 0, 0) they part by 2αk, with a linear coefficient α of 0.15 eV Å roughly along [2 0 3] and next to nothing across it. The spins keep mostly to one axis, along [1 0 1]. Their component along it makes up 95% of their squared length, with each direction of k weighted by its splitting squared. Rashba's pattern makes up 1% of the spins' squared length, with the same weights.", "Spins at the conduction edge: the band's two branches lie 6.0 meV apart. The edge lies 0.014 Å⁻¹ from the zone-boundary point k = (1, 0, 0), where time reversal makes them meet, and 1.5 meV lower than the band there. Near that point they part by 2αk, with a linear coefficient α of 0.25 eV Å roughly along [1 0 2], 0.08 roughly along [1 0 0], and next to nothing at right angles to both. The spins mix Rashba's pattern with Dresselhaus's. Their component along any one axis makes up at most 89% of their squared length, with each direction of k weighted by its splitting squared. Rashba's pattern makes up 55% of the spins' squared length, with the same weights."]}, "run_times": {"this_property": ["r²SCAN single point, 2 runs (8 atoms): 15 s (45 k-points) and 35 s (180 k-points) on 4 vCPUs (Intel Xeon).", "r²SCAN single point with band energies (8 atoms, 105 k-points, bands at 150 k-points): 10 s on 16 vCPUs (AMD EPYC).", "r²SCAN single point with band energies (8 atoms, 105 k-points, bands at 5 k-points): 24 s on 4 vCPUs (Intel Xeon).", "r²SCAN+SOC single point with band energies (8 atoms, 4×4×4 k-mesh, with a search for the band edges over many further k-points): 56 s on 16 vCPUs (Intel Xeon).", "Together these used 23 vCPU-minutes."]}}